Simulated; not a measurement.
{"formula": "Cu2ZrIn", "space_group": "Fm-3m", "property": "barrier to an atom's migration", "of": {"atom": "Cu", "mechanism": "interstitial", "path": "the easiest that leads in all three directions"}, "method": {"name": "r²SCAN in a supercell, on paths from nudged elastic bands in the learned potential PET-MAD", "program": "The DFT code, with UPET 0.3.1 and ASE 3.30 for the paths", "known_error": "For self-interstitials in our tests, plain r²SCAN was within 0.06 eV of the measured barrier in four pure metals, and 0.8 eV above it in platinum."}, "notes": ["The barrier is the least energy, above the lowest form of one isolated interstitial, at which the hops that were found join into one network in three directions. The energy to make the interstitial, its binding to other defects, and zero-point motion are left out.", "The supercell has 64 atoms and repeats every 11.1 Å, with the crystal's lattice held. The interstitial is neutral, since the crystal is a metal.", "The potential's own figures and the hops' lengths come from structures that the learned potential PET-MAD relaxed and DFT didn't. The potential was trained on r²SCAN.", "The limiting hop is that of DFT's path, and needn't be the one that sets the potential's own barrier.", "The search follows a limited number of forms and hops, and can miss a lower path.", "Fixed settings of the search for hops, unless a run says otherwise: BFGS relaxes the defect's forms to 0.015 eV/Å or for 150 steps, whichever comes first. Each hop is first relaxed halfway along, in up to 5 of the roomiest ways past the atoms in between. Only hops that may bear on a barrier, and a few more, get a band, by one of those ways. Another way gets one only if its middle lies below that band's top, so a lower way can be missed. A band starts with 5 to 9 images between its ends, and has springs of 1 eV/Å² and the improved tangent. FIRE moves it to 0.3 eV/Å or for 25 steps, and then, with its top image climbing and looser limits for the others, to 0.04 eV/Å or for 80 steps. A band that passes a resting place is split there. A top image that hasn't settled is then moved on its own, by BFGS. A hop is given up if its ends relax to other places, if over 0.12 eV/Å is left on its top image, or if an atom jumps over 2.2 Å between images. In a larger cell BFGS relaxes each form and saddle to 0.01 eV/Å or for 110 steps, with a saddle kept from moving along its unstable mode, or along its band if none is found. It counts as lost there if its fastest atom's distance to one of its 4 nearest neighbours changes by over 0.3 Å. Any band still running 120 minutes into the search is stopped, and so is any relaxation at 180 minutes.", "Fixed settings of the denser bands in PET-MAD: up to 12 hops that still have no saddle, and may decide the easiest path or the barrier that was asked for, get such bands from two starts, and keep the lower. Those have 7 to 35 images between their ends, whatever number the run has set, and springs of 5 eV/Å². FIRE moves them whole for up to 250 steps, and only then do their top images climb, by BFGS. They are given up 220 minutes into the search, and in this potential the search's other two limits on time are 180 minutes longer than usual.", "Fixed settings of DFT's correction of a hop: it takes up to 10 quasi-Newton steps, which start from the potential's force constants and move no atom over 0.2 Å. They end once the next is predicted to change the energy by under 0.02 eV, or 0.06 after the last that is allowed, and that change is added. A saddle whose first forces reach 0.15 eV/Å (rms) is also tested by a step off it, if any step is left."], "caution": "Some of these results are doubtful; see the notes after them.", "structure": {"cell": {"a": 6.386}, "sites": [["Cu", "8c", 0.25, 0.25, 0.25], ["Zr", "4a", 0, 0, 0], ["In", "4b", 0.5, 0.5, 0.5]], "relaxed_in": "r²SCAN", "starting_structure": "a measured one from the Crystallography Open Database"}, "values": {"barrier_in_all_three_directions_eV": 0.14, "hops_calculated_in_DFT": [{"between": "form A and form B", "atoms_move_by_Å": [1.03, 0.76], "saddle_above_the_lowest_form_eV": 0.04}, {"between": "form B and form B", "length_Å": 1.26, "direction": "along ⟨110⟩", "saddle_above_the_lowest_form_eV": 0.14}, {"between": "form B and form C", "length_Å": 0.76, "saddle_above_the_lowest_form_eV": 0.15}], "energy_above_the_lowest_form_eV": {"form A": 0.0, "form B": 0.04, "form C": 0.15}, "neighbours_of_the_moving_atom": {"at_the_limiting_saddle": "2 Cu at 2.16 Å, 2 In at 2.37 to 2.55 Å and 2 Zr at 2.43 to 2.49 Å", "nearest_other_atom_there": "Cu at 3.32 Å", "nearest_Cu_there_had_they_not_moved": "1.58 to 1.65 Å"}, "by_the_learned_potential_alone": {"barrier_in_all_three_directions_without_size_correction_eV": 0.08, "energies_along_the_limiting_hop_without_size_correction_eV": [0.04, 0.08, 0.09, 0.08, 0.1, 0.09, 0.05], "limiting_hop_bows_by_Å": 0.4}}, "ground_state": {"method": "r²SCAN", "program": "dft", "energy_above_hull_meV_per_atom": 0, "magnetic_order": "none"}, "notes_on_the_results": {"notes": ["As the potential relaxes it in this supercell, without DFT, the interstitial can rest in several forms. Form A is a pair of Cu atoms 2.12 Å apart, in place of one on a site of Cu. Form B, which is 0.03 eV higher, is at (0.00, 0.13, 0.27), with 2 Cu at 2.19 to 2.23 Å, 1 In at 2.29 Å and 2 Zr at 2.37 to 2.75 Å. Form C, which is 0.05 eV higher, is at (0.00, 0.25, 0.25), with 2 Cu at 2.17 Å, 2 In at 2.44 Å and 2 Zr at 2.46 Å.", "For 1 of the other forms and 1 of the other saddles, DFT's energy is that of a structure which the potential relaxed and DFT didn't, since DFT's forces on it were already small.", "The barrier isn't corrected for the strain between the defect and its periodic copies, which is often worth 0.1 eV. The potential's correction, from a cell of 256 atoms (18.1 Å), wasn't applied, since not every form and saddle could be followed into that cell.", "On the potential's interstitial and saddle, r²SCAN found forces of 0.07 eV/Å (rms). Relaxing them in r²SCAN moved atoms by up to 0.09 Å. That took 2 steps for the interstitial and 1 step for the saddle.", "Of 6 candidate hops, the potential has a finished band for 5. The search dropped 1 of the 6 beforehand, for lying over about 5 eV halfway or for sliding to another resting place. With no correction for the cell's size, it has the limiting hop's top at 0.10 eV. The lowest hop that this calculation left to the potential is one from form B to form B, of 1.05 Å along ⟨110⟩, with its top at 0.05 eV.", "The easiest path, which crosses the crystal in the ab plane, takes 0.04 eV, by a calculation that rests partly on structures which only the potential relaxed.", "The saddle that limits the potential's easiest path in the larger cell lies there at 0.09 eV, against 0.04 eV in the supercell, so the cell's size may matter more than usual.", "In the supercell the potential has 0.04 eV for the saddle that limits its own easiest path, and on the same structures, with no atom moved, a second potential, PET-OMat, has −0.02 eV."]}, "run_times": {"this_property": ["The learned potential PET-MAD, relaxations and nudged elastic bands for an interstitial's hops, then single points of the smaller cell in PET-OMat (65 atoms, at least 5 paths, minima and saddles relaxed again with 257 atoms): 17 min on 16 vCPUs (Intel Xeon).", "The learned potential PET-MAD, finite-difference Hessian to precondition DFT's steps, 6 runs (65 atoms): 52 to 78 s each on 4 vCPUs, summing to 7.3 min.", "r²SCAN single point, 6 runs (65 atoms, 4×4×4 k-mesh): 1.9 to 4.0 min each on 16 vCPUs (AMD EPYC), summing to 20 min.", "r²SCAN single point, 5 runs (65 atoms, 4×4×4 k-mesh): 88 s to 2.9 min each on 16 vCPUs (AMD EPYC), summing to 11 min.", "Together these used 13 vCPU-hours."]}}